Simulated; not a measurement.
{"formula": "K4U3PuO12", "space_group": "Im-3m", "property": "magnetic ground state among collinear orders", "method": {"name": "r²SCAN+U (U = 1 eV on uranium)", "program": "dft", "known_error": "On oxides and halides of Ce and uranium we have tested it on only two measured magnets, which are too few to give its error."}, "notes": ["The moments are spins alone, and a site's is that within a sphere whose radius is about 0.4 of its atom's shortest bond.", "The values with spin–orbit coupling rest on a further run, with no atom moved and the spins started along c. All the others leave it out. A small change in an actinide's spin doesn't show that the coupling matters little.", "A partly filled 5f shell has several states in r²SCAN, and a calculation can end in one that is up to 0.1 eV per atom above the lowest, with another gap and another ranking of the magnetic orders.", "The moments on uranium and plutonium are the spins alone, without the orbital moment, which opposes the spin and is usually as large or larger. The real moments on uranium and plutonium, and their order, may be quite different, or they may vanish.", "r²SCAN puts the filled 5f levels of plutonium too high and the empty ones too low, so the real gap may be much wider than r²SCAN's, as it was by 1.5 to 2 eV in our tests of three dioxides."], "caution": "Some of these results are doubtful; see the notes after them.", "structure": {"cell": {"a": 8.591}, "sites": [["K", "8c", 0.25, 0.25, 0.25], ["U", "6b", 0, 0.5, 0.5], ["Pu", "2a", 0, 0, 0], ["O", "12d", 0.25, 0, 0.5], ["O", "12e", 0.2492, 0, 0]], "relaxed_in": "r²SCAN+U (U = 1 eV on uranium)", "starting_structure": "a calculated one from the Alexandria database"}, "values": {"magnetic_order": "antiferromagnetic", "kind_of_order_is_decided_in_this_method": true, "net_moment_μB_per_formula_unit": 0.0, "site_moments_μB": {"U": [0.93, -0.93], "Pu": [2.77, -2.77]}, "with_spin_orbit": {"sizes_of_spin_moments_μB": {"U": 0.86, "Pu": 2.59}}, "without_it_on_the_same_k_points": {"sizes_of_spin_moments_μB": {"U": 0.93, "Pu": 2.77}}, "list_of_orders": [{"order": "the ground state's order (spins opposed in all of the U–U pairs at 4.30 Å and all of the Pu–U pairs at 4.30 Å)", "energy_meV_per_magnetic_atom": -18.3}, {"order": "spins opposed in 2/3 of the U–U pairs at 4.30 Å and 2/3 of the Pu–U pairs at 4.30 Å", "energy_meV_per_magnetic_atom": -12.0}, {"order": "Pu opposed to U (spins opposed in none of the U–U pairs at 4.30 Å and all of the Pu–U pairs at 4.30 Å)", "energy_meV_per_magnetic_atom": -10.1}, {"order": "parallel spins", "energy_meV_per_magnetic_atom": 0}]}, "ground_state": {"method": "r²SCAN+U", "program": "dft", "energy_above_hull_meV_per_atom": 26}, "notes_on_the_results": {"notes": ["By their coarse meshes of k-points, the list's energies can be several meV off.", "Spins are opposed in all of the Pu–U pairs at 4.30 Å and in all of the U–U pairs at 4.30 Å. The spins form alternating (111) layers, 2.5 Å apart. The pairs that O bridges at over 140° are Pu–O–U at 4.30 Å (180°), all opposed; and U–O–U at 4.30 Å (180°), all opposed.", "This is the lowest state found from seven collinear starts. The list's distances and energies, per U or Pu atom, are from rougher runs with fewer k-points, on the structure relaxed from parallel spins. With the full k-points, and relaxed only where that promised a gain, this state lies 18.4 meV per U or Pu atom below parallel spins. Relaxing this order promised next to no gain, so its structure is the one to which the parallel start relaxed. The list leaves out further states, from −8.6 up.", "The electrons with a U may settle in several states, and this is the lowest that a search found in this cell.", "The ground state's band edges weren't searched for again with spin–orbit coupling, so its gap with that may be too wide."]}}